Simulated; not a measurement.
{"formula": "YPdAl4Ge2", "space_group": "R-3m", "property": "relaxed structure and formation energy", "method": {"name": "r²SCAN", "program": "dft", "known_error": "On alloys and other crystals with few anions or none in our tests, it missed measured formation enthalpies by 0.05 eV per atom and volumes by 1.5% on average. Its competing phases and elements may have used one too. Put on one zero, their energies agreed within 0.13 meV per atom in nine of ten, but about one magnetic run in fifty ended in another state."}, "notes": ["A learned potential took the relaxation's first steps, and DFT finished it. No distortion of lower symmetry was looked for, except any that an order of spins or orbitals brings, so the crystal may be unstable against one.", "The hull is built from a list of measured and predicted phases of these elements, in the same method. Most of those were relaxed by a learned potential and then loosely by DFT, which in a few left the potential's cell as it was.", "In our tests the cohesive energies of 22 transition metals missed by 0.4 eV per atom on average, and a compound carries its elements' errors in proportion.", "The states at the Fermi level are averaged over about 0.1 eV.", "A label such as Al1 counts that element's sites, in the structure's order.", "The formation energy is relative to hcp Y (ferromagnetic in r²SCAN, unlike the real metal; the moments lower that metal by about 40 meV per Y atom), fcc Pd (ferromagnetic in r²SCAN, unlike the real metal; the moments lower that metal by about 10 meV per Pd atom), fcc Al and diamond Ge.", "Our list of phases has no other structure of this formula, so none was compared."], "structure": {"cell": {"a": 4.146, "c": 31.274}, "sites": [["Y", "3a", 0, 0, 0], ["Pd", "3b", 0, 0, 0.5], ["Al", "6c", 0, 0, 0.1917], ["Al", "6c", 0, 0, 0.4196], ["Ge", "6c", 0, 0, 0.2776]], "relaxed_in": "r²SCAN", "before_relaxation": {"source": "a calculated one, made by putting other elements into a structure from the Materials Project or the Crystallography Open Database and relaxing it with the learned potential PET-OMat", "space_group": "R-3m", "cell": {"a": 4.197, "c": 31.08}, "sites": [["Y", "3a", 0, 0, 0], ["Pd", "3b", 0, 0, 0.5], ["Al", "6c", 0, 0, 0.192], ["Al", "6c", 0, 0, 0.4184], ["Ge", "6c", 0, 0, 0.2783]]}}, "values": {"formation_energy_eV_per_atom": -0.609, "energy_above_hull_meV_per_atom": 0, "cohesive_energy_eV_per_atom": 4.4, "band_gap_eV": 0.0, "states_at_fermi_level_per_eV_per_atom": 0.19, "unenhanced_sommerfeld_coefficient_mJ_per_K2_per_mol_of_atoms": 0.44, "density_g_per_cm3": 4.8, "volume_Å3_per_atom": 19.4, "magnetic_order": "none", "dimensions_of_bonding": 3, "is_polar": false, "nearest_neighbours_Å": {"Pd–Al": 2.51, "Al–Ge": 2.58, "Y–Ge": 2.96}, "neighbours": {"Y": "6 Ge at 2.96 Å [octahedron]", "Pd": "8 Al (2 at 2.51 and 6 at 2.52 Å) [cube]", "Al1": "3 Pd at 2.52 Å, 1 Ge at 2.69 Å and 6 Al (3 at 2.86 and 3 at 2.95 Å)", "Al2": "1 Pd at 2.51 Å, 3 Ge at 2.58 Å and 3 Al at 2.95 Å", "Ge": "4 Al (3 at 2.58 and 1 at 2.69 Å) and 3 Y at 2.96 Å"}, "shortest_distances_of_other_pairs_Å": {"Y–Al": 3.61}, "lowest_mixture_of_other_formulas": [{"formula": "YAl3Ge3", "space_group": "R-3", "share_of_atoms": 0.333, "formation_energy_eV_per_atom": -0.351, "structure_is_from": "Alexandria"}, {"formula": "YAl2Ge2", "space_group": "P-3m1", "share_of_atoms": 0.268, "formation_energy_eV_per_atom": -0.485, "structure_is_from": "the Materials Project"}, {"formula": "Y4Pd9Al24", "space_group": "P-1", "share_of_atoms": 0.22, "formation_energy_eV_per_atom": -0.752, "structure_is_by_analogy": true}, {"formula": "Pd2Al3", "space_group": "P-3m1", "share_of_atoms": 0.179, "formation_energy_eV_per_atom": -0.804, "structure_is_from": "the Materials Project"}], "energy_above_that_mixture_meV_per_atom": -53}, "notes_on_the_results": {"notes": ["The relaxed crystal is itself among the listed phases, one built by analogy with a form of YNiAl₄Ge₂.", "No moments survive from a start with parallel spins."]}, "run_times": {"relaxation_and_ground_state": ["The learned potential PET-MAD, first guess at the structure, which DFT may not use (8 atoms): 12 s on 4 vCPUs (Intel Xeon).", "r²SCAN single point, 4 runs (8 atoms): from 7 s (338 k-points, light settings) to 16 s (722 k-points) on 4 vCPUs (AMD EPYC), summing to 45 s.", "r²SCAN relaxation (8 atoms, 338 k-points, 6 steps): 10 s on 16 vCPUs (AMD EPYC).", "r²SCAN single point with band energies (8 atoms, 392 k-points, bands at 180 k-points): 9 s on 16 vCPUs (AMD EPYC).", "Together these used 8.9 vCPU-minutes."]}}